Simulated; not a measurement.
{"formula": "Y6CN2", "space_group": "C2/m", "property": "electric field gradients and quadrupole couplings", "method": {"name": "r²SCAN+rVV10", "program": "dft", "known_error": "In our tests on 74 crystals, none a known magnet or with a U, 83 quadrupole couplings lay typically 10% from the measured ones, but small ones can be far off, and in four salts with nearly degenerate d orbitals Fe's Mössbauer splittings were mostly 1.6 to 3 times too large."}, "notes": ["The gradients are for atoms at rest. Vzz is the tensor's principal value of largest size. A coupling is the size of eQVzz/h, for the isotope's tabulated quadrupole moment Q (Stone, IAEA, INDC(NDS)-0833, 2021). A site's number counts its element's sites in the structure's order.", "The gradients are those of the magnetic state, whose order, uneven filling of the orbitals or slight distortion can give a site a gradient or an asymmetry that the structure's symmetry forbids. Where it makes a site's atoms differ, the largest is given. An NQR line leaves out the hyperfine field of that order, which would split it."], "caution": "Some of these results are doubtful; see the notes after them.", "values": {"sites": {"Y1": {"Vzz_1e21_V_per_m2": -2.68, "asymmetry": 0.58}, "Y2": {"Vzz_1e21_V_per_m2": -1.86, "asymmetry": 0.18}, "Y3": {"Vzz_1e21_V_per_m2": 3.08, "asymmetry": 0.08}, "C": {"Vzz_1e21_V_per_m2": 0.52, "asymmetry": 0.62}, "N": {"Vzz_1e21_V_per_m2": -0.39, "asymmetry": 0.73, "Vzz_axis": "at 21° to its shortest bond (to Y)", "isotope": "14N", "quadrupole_coupling_size_MHz": 0.191, "highest_NQR_line_MHz": 0.178}}}, "structure": {"cell": {"a": 13.415, "b": 3.548, "c": 8.554, "beta": 106.98}, "sites": [["Y", "4i", 0.0372, 0, 0.2995], ["Y", "4i", 0.2966, 0, 0.3711], ["Y", "4i", 0.368, 0, 0.9626], ["C", "2a", 0, 0, 0], ["N", "4i", 0.3315, 0, 0.6621]], "relaxed_in": "r²SCAN+rVV10", "starting_structure": "a calculated one from the Alexandria database"}, "ground_state": {"method": "r²SCAN+rVV10", "program": "dft", "energy_above_hull_meV_per_atom": 40, "magnetic_order": "antiferromagnetic"}, "notes_on_the_results": {"notes": ["By Löwdin's projections, N's p orbital along the axis of Vzz holds 1.42 electrons, and the two across it 1.41 each on average. These counts move charge from anions to cations, so they compare only between sites with like neighbours, and to about 0.03 electron. In our tests an imbalance of under 0.2 electron followed the gradient poorly.", "At Y1, Y2, Y3 and C, a coarser mesh of k-points may change the gradient by up to a quarter, or by 0.04 × 10²¹ V/m² where it is small.", "The remaining notes are on the crystal's structure and ground state.", "Only some starts reach its moments, and DFT often gives such a metal moments that the real one lacks, so this one's may not be real."]}, "run_times": {"this_property": ["r²SCAN+rVV10 single point with electric field gradients, 2 runs (18 atoms, spin-polarised): 52 s (240 k-points) and 93 s (480 k-points) on 16 vCPUs (AMD EPYC).", "r²SCAN+rVV10 single point (18 atoms, 240 k-points, spin-polarised): 73 s on 16 vCPUs (AMD EPYC).", "Together these used 58 vCPU-minutes."]}}